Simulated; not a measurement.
{"formula": "PbNbF6", "space_group": "C2/m", "property": "band gap", "method": {"name": "HSE06, without phonons or spin–orbit coupling", "program": "dft", "known_error": "In our one test on a magnet of a 4d or 5d metal HSE06's gap was about 2 eV wider than the measured one, and in 44 magnetic insulators of 3d metals it missed by 0.7 eV on average."}, "notes": ["The least direct gap is taken within one spin.", "Spin–orbit coupling, which is left out, may narrow this gap.", "In our tests on 186 insulators with lead, it took 0.3 eV off the gap in the median, and up to 1.4.", "HSE06 with spin–orbit coupling isn't set up here for magnets.", "An atomic sphere holds only a third to three quarters of a 4d or 5d ion's spin.", "Coordinates of k are in the reciprocal axes of the conventional cell.", "The remaining notes are on the crystal's structure and ground state.", "r²SCAN can choose the wrong magnetic order, or give one to a crystal that really has none."], "caution": "The crystal's structure or ground state is in some doubt; see the notes after the results.", "values": {"band_gap_eV": 2.14, "gap_type": "indirect", "valence_top_at": "zone-boundary point k = (1, 0, 0)", "conduction_bottom_at": "zone-boundary point k = (1, 0, −0.5)", "least_direct_gap_eV": 2.32, "least_direct_gap_at": "zone-boundary point k = (1, 0, −0.5)", "band_gap_with_spin_orbit_eV": null, "sizes_of_the_largest_moments_within_atomic_spheres_μB": {"Nb": 0.49}}, "structure": {"cell": {"a": 9.938, "b": 6.377, "c": 5.896, "beta": 122.01}, "sites": [["Pb", "2a", 0, 0, 0], ["Nb", "2d", 0, 0.5, 0.5], ["F", "4i", 0.2847, 0, 0.1655], ["F", "8j", 0.0536, 0.2731, 0.3327]], "relaxed_in": "r²SCAN", "starting_structure": "a calculated one, made by putting other elements into a structure from the Materials Project or the Crystallography Open Database and relaxing it with the learned potential PET-OMat"}, "ground_state": {"method": "r²SCAN", "program": "dft", "energy_above_hull_meV_per_atom": 76, "band_gap_eV": 0.66, "band_gap_with_spin_orbit_eV": 0.54, "magnetic_order": "ferromagnetic", "kind_of_order_is_decided_in_this_method": false}, "notes_on_the_results": {"notes": ["Both edges belong to the majority spin.", "The remaining notes are on the crystal's structure and ground state.", "The crystal's relaxation began in space group Fm-3m with 8 atoms in the primitive cell, and didn't keep that symmetry.", "The magnetic order is undecided, since the lowest states are too close to rank with confidence.", "The gap depends on the order: in r²SCAN and on the same k-points, another state, with opposed spins and no net moment, has a gap that is 0.13 eV wider."]}, "run_times": {"this_property": ["HSE06 single point with band energies (8 atoms, 60 k-points, bands at 4 k-points, spin-polarised): 39 s on 16 vCPUs (AMD EPYC)."]}}